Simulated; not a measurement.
{"reaction": "AlH2(NMe2) → AlH + HNMe2", "what": "Reductive elimination of H–NMe2 from (dimethylamido)dihydridoaluminium, in the gas", "ligands": {"NMe2": "dimethylamido"}, "about": "Each species is calculated as one uncharged molecule in vacuum, in its lowest form found, whatever its form in a real solid, liquid or vapour. Molecules are chosen to fill series, and some have never been made.", "series": ["Reductive elimination of H–NMe2 from MH2(NMe2), in the gas", "Reductive elimination of H–X from AlH2X, in the gas"], "method": {"program": "The DFT code, in Gaussian basis sets, with all electrons and scalar relativity (X2C).", "structures": "Shapes, conformers and spins were searched with the learned potential OrbMol-v2. The lowest few of each spin were then relaxed in PBE0-D3(BJ), which also gave the harmonic vibrations. That used x2c-TZVPPall on C and H, and the energies' basis on other atoms.", "energies": "Single points on those structures, each with a search for lower electronic states, in x2c-TZVPPall (quadruple zeta from K on) with added diffuse functions, and with no counterpoise correction. Open shells are unrestricted, and so is a singlet where that lowers it. Each species has the spin that is lowest in ωB97M-V, which is the main method. ωB97M(2) is a double hybrid.", "CCSD(T)": "On restricted Hartree–Fock orbitals, in x2c-TZVPPall, plus MP2's change on going to x2c-QZVPPall with added diffuse functions. Hf to Hg instead have cc-pwCVTZ-PP and cc-pwCVQZ-PP, with core potentials. The valence is correlated, with any shells just under it, and the rest is frozen. It isn't extrapolated to a complete basis.", "thermal_terms": "An ideal gas at 1 bar, of rigid rotors with PBE0-D3(BJ)'s unscaled harmonic vibrations. The entropy of modes under about 100 cm⁻¹ is damped by Grimme's formula. Only one conformer counts, so entropies and free energies of floppy molecules are rough. All the methods share these terms, and the spin–orbit shift.", "charges_and_bond_orders": "Intrinsic charges and spin populations come from the DFT code's own form of intrinsic atomic orbitals, and bond orders are Wiberg–Mayer indices in similar orbitals.", "spin_orbit_coupling": "Only degenerate radicals' first-order lowering is counted, from their PBE0 orbitals, or for a free atom from the DFT code's built-in PBE atom."}, "check_against_measurements": "This reaction counts as unchecked, as the check had too few cases like it. On 16 measured enthalpies of reductive elimination (of H2, CH4, SiH4 or a halogen, mostly from groups 13 and 14), ωB97M-V is off by a mean of 11 kJ/mol (3.7%), and passes the marks that were set beforehand.", "check_of_the_search": "Of 139 random reactions that were searched again, with 2.5 times the effort and other random starts, 0 of 263 species and 2 of 32 saddles came out over 4 kJ/mol lower. The largest fall in a barrier was 41 kJ/mol (13%). The reaction enthalpies moved by a mean of 0.1 kJ/mol (0.04%). That leaves out 1 whose repeat hadn't ended.", "doubts": ["Some of these results are doubtful; see the notes after them."], "products_less_reactants": {"enthalpy_at_298_K_kJ_per_mol": {"ωB97M-V": 208.8, "PBE0-D3(BJ)": 214.3, "r²SCAN-D4": 235.8, "ωB97M(2)": 211.9, "CCSD(T)": 212.0}, "agreement": "The 5 values agree on its sign. They span 27 kJ/mol, or 13% of ωB97M-V's.", "its_parts_kJ_per_mol": {"ωB97M-V electronic energy": 203.9, "spin–orbit shift": 0.0, "PBE0-D3(BJ) zero-point energy": 1.3, "heating to 298 K": 3.5}, "PBE0-D3(BJ)_entropy_at_298_K_J_per_mol_K": 146, "ωB97M-V_Gibbs_energy_at_1_bar_kJ_per_mol": {"298 K": 165, "500 K": 136, "700 K": 108}, "D3(BJ)_dispersion's_part_of_PBE0's_value_kJ_per_mol": 6.3}, "barrier": {"path": "One step, in the reactant's spin, in which a hydrogen moves from the centre to the ligand, which leaves. No other mechanism was searched, and one may be faster.", "search": "It's the lowest found in 16 tries with the learned potential OrbMol-v2, refined in PBE0-D3(BJ). It was followed downhill to both sides in PBE0-D3(BJ) too.", "check_against_measurements": "This reaction counts as unchecked, as the check had too few cases like it. A check on 9 measured activation energies (of β-hydride elimination from alkyls of B, Al and Ga, and of the decay of SiH4, Si2H6 and GeH4) missed its marks, as only 5 gave a saddle in PBE0. With ωB97M-V added for such saddles, 9 of the same cases give one, and ωB97M-V is off by a mean of 10 kJ/mol (6.3%), and most on Si2H6, whose saddle lies under its products. Its changes between like molecules are 83% off, and too few are clear for a verdict.", "from_the_separate_reactants_to_the_saddle_without_tunnelling": {"enthalpy_at_298_K_kJ_per_mol": {"ωB97M-V": 286.3, "PBE0-D3(BJ)": 265.4, "r²SCAN-D4": 259.1, "ωB97M(2)": 287.4, "CCSD(T)": 274.2}, "agreement": "The 5 values agree on its sign. They span 28 kJ/mol, or 10% of ωB97M-V's.", "its_parts_kJ_per_mol": {"ωB97M-V electronic energy": 293.6, "spin–orbit shift": 0.0, "PBE0-D3(BJ) zero-point energy": -6.9, "heating to 298 K": -0.3}, "PBE0-D3(BJ)_entropy_at_298_K_J_per_mol_K": 11, "ωB97M-V_Gibbs_energy_at_1_bar_kJ_per_mol": {"298 K": 283, "500 K": 281, "700 K": 280}, "D3(BJ)_dispersion's_part_of_PBE0's_value_kJ_per_mol": -0.7}, "saddle_in_PBE0-D3(BJ)": {"imaginary_wavenumber_cm⁻¹": 1396, "breaking": [{"bond": "Al–H", "length_Å": 1.696, "order": 0.59}, {"bond": "Al–N", "length_Å": 1.917, "order": 0.8}], "forming": [{"bond": "N–H", "length_Å": 1.489, "order": 0.35}], "moving_hydrogen's_intrinsic_charge_e": 0.03, "centre's_intrinsic_charge_e": 0.37, "atoms_Å": "Al 0.000 0.000 0.000; H 1.242 -1.011 0.558; H -1.342 0.317 0.845; C 1.284 0.429 2.675; N 1.432 0.300 1.239; C 2.774 0.598 0.782; H 0.272 0.162 2.974; H 1.476 1.464 2.981; H 1.994 -0.211 3.209; H 2.858 0.345 -0.279; H 2.986 1.665 0.894; H 3.528 0.038 1.346"}}, "rates": {"method": "Transition-state theory for this one path, with no tunnelling or recrossing. It's capped where the step or its reverse would outrun the collisions of hard spheres 5 Å across. It's the forward rate alone, in the high-pressure limit, so a small molecule at a reactor's pressure can be far slower, and a surface far faster. The rates aren't checked against measurements, and an error of 10 kJ/mol changes one 8-fold at 300 °C. The methods share their entropies, whose error can be tenfold too, and isn't in the spread.", "200 °C": {"log10_of_the_rate_per_s": {"ωB97M-V": -18.1, "PBE0-D3(BJ)": -15.8, "r²SCAN-D4": -15.1, "ωB97M(2)": -18.2, "CCSD(T)": -16.7}, "spread_across_methods_in_powers_of_ten": 3.1, "in_ωB97M-V": {"set_by": "the saddle", "ΔH_kJ_per_mol": 286, "log10_of_the_prefactor_of_exp(−ΔH/RT)_per_s": 13.5}}, "300 °C": {"log10_of_the_rate_per_s": {"ωB97M-V": -12.5, "PBE0-D3(BJ)": -10.6, "r²SCAN-D4": -10.0, "ωB97M(2)": -12.6, "CCSD(T)": -11.4}, "spread_across_methods_in_powers_of_ten": 2.6, "in_ωB97M-V": {"set_by": "the saddle", "ΔH_kJ_per_mol": 285, "log10_of_the_prefactor_of_exp(−ΔH/RT)_per_s": 13.5}}, "400 °C": {"log10_of_the_rate_per_s": {"ωB97M-V": -8.6, "PBE0-D3(BJ)": -6.9, "r²SCAN-D4": -6.5, "ωB97M(2)": -8.7, "CCSD(T)": -7.6}, "spread_across_methods_in_powers_of_ten": 2.2, "in_ωB97M-V": {"set_by": "the saddle", "ΔH_kJ_per_mol": 285, "log10_of_the_prefactor_of_exp(−ΔH/RT)_per_s": 13.5}}}, "species": [{"species": "AlH2(NMe2)", "name": "(dimethylamido)dihydridoaluminium", "formula": "C2H8AlN", "spin": "singlet", "starts_relaxed": {"by the learned potential": 24, "by DFT, until clearly higher": 1}, "in_PBE0-D3(BJ)": {"bonds_to_the_centre": [{"ligand": "H", "count": 2, "distances_Å": {"Al–H": 1.583}, "bond_order": 0.92, "relaxed_force_constant_N_per_m": 213, "ligand's_intrinsic_charge_e": -0.23}, {"ligand": "NMe2", "count": 1, "distances_Å": {"Al–N": 1.771}, "bond_order": 0.98, "relaxed_force_constant_N_per_m": 389, "ligand's_intrinsic_charge_e": -0.35}], "angles_degrees": {"H–Al–H": [125], "H–Al–N": [117]}, "centre's_charge_e": {"intrinsic": 0.81, "Bader": 2.27}, "dipole_moment_D": 0.97, "highest_filled_level_eV": -6.48, "orbital_gap_eV": 5.61, "zero_point_energy_kJ_per_mol": 251.5, "entropy_at_298_K_J_per_mol_K": 313, "strongest_harmonic_infrared_bands_[cm⁻¹,km/mol]": [[585, 179], [768, 242], [1929, 343], [2984, 185], [3018, 92]], "atoms_Å": "Al 0.000 0.000 0.000; H 0.447 -0.211 -1.503; H -1.494 -0.013 0.521; C 1.029 0.481 2.603; N 1.277 0.273 1.197; C 2.683 0.313 0.876; H -0.041 0.446 2.816; H 1.408 1.455 2.938; H 1.520 -0.287 3.216; H 2.841 0.153 -0.192; H 3.129 1.281 1.142; H 3.242 -0.462 1.419"}}, {"species": "AlH", "name": "aluminium monohydride", "formula": "HAl", "spin": "singlet", "spins_tried": ["singlet", "triplet"], "starts_relaxed": {"by the learned potential": 14, "by DFT, until clearly higher": 2}, "in_PBE0-D3(BJ)": {"bonds_to_the_centre": [{"ligand": "H", "count": 1, "distances_Å": {"Al–H": 1.665}, "bond_order": 0.94, "relaxed_force_constant_N_per_m": 153, "ligand's_intrinsic_charge_e": -0.26}], "centre's_charge_e": {"intrinsic": 0.26, "Bader": 0.78}, "dipole_moment_D": 0.12, "highest_filled_level_eV": -5.83, "orbital_gap_eV": 4.01, "zero_point_energy_kJ_per_mol": 9.8, "entropy_at_298_K_J_per_mol_K": 188, "strongest_harmonic_infrared_bands_[cm⁻¹,km/mol]": [[1635, 704]], "atoms_Å": "Al 0.000 0.000 0.000; H -1.273 0.524 0.938"}}, {"species": "HNMe2", "name": "dimethylamine", "formula": "C2H7N", "smiles": "CNC", "spin": "singlet"}], "notes_on_the_results": {"doubts": ["The DFT code warned of the saddle in ωB97M-V (changed spin), so that method's value is less sure.", "The DFT code warned of the saddle in ωB97M(2) (changed spin), so that method's value is less sure.", "The DFT code warned of the saddle in r²SCAN-D4 (changed spin, unstable start), so that method's value is less sure."]}, "run_times": ["search over shapes, conformers and spins, with the learned potential OrbMol-v2, 3 runs (2 to 12 atoms): 13 to 51 s each on 4 vCPUs (AMD EPYC, Intel Xeon).", "PBE0-D3(BJ) relaxations and vibrations, in the DFT code, 3 runs (2 to 12 atoms): 14 to 71 s each on 4 vCPUs (AMD EPYC).", "single points in four functionals, with PBE0's charges and bond orders, in the DFT code, 4 runs (2 to 12 atoms): 17 to 117 s each on 4 vCPUs (AMD EPYC).", "CCSD(T) in a triple-zeta basis, and MP2 in a quadruple-zeta one, in the DFT code, 3 runs (10 to 12 atoms): 11 to 54 s each on 8 vCPUs (AMD EPYC, Intel Xeon).", "CCSD(T) in a triple-zeta basis, and MP2 in a quadruple-zeta one, in the DFT code (2 atoms): 6 s on 4 vCPUs (AMD EPYC).", "search for the saddle point, with the learned potential OrbMol-v2 (12 atoms): 92 s on 4 vCPUs (AMD EPYC).", "PBE0-D3(BJ) saddle search and vibrations, in the DFT code (12 atoms): 268 s on 4 vCPUs (AMD EPYC)."]}